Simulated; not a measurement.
{"formula": "CuSeO4·H2O", "space_group": "P-1", "property": "Bader charges", "method": {"name": "r²SCAN+U (U = 3 eV on Cu), with Bader's analysis of the density", "program": "our DFT code", "known_error": "In our tests on over 100 crystals, our DFT code's and VASP's mean charges of an element differed by 0.01 e in the median, and by about 0.3 e at most, in perchlorates, where our DFT code's match a calculation with all the electrons."}, "notes": ["Sites are numbered by element in the order of the structure's list, and are given only where an element's atoms differ by 0.05 e or more.", "A Bader charge is not an oxidation state: in a salt it's usually smaller, and in an alloy it also counts how the atoms share the space.", "Our own script averages the atoms' charges, and gives any maximum of the density on a bond between two like atoms of a non-metal or metalloid to those atoms.", "The remaining notes are on the crystal's structure and ground state.", "In our tests on ten oxides and oxychlorides of divalent Cu, the gap in r²SCAN with a U missed measured ones by 0.4 eV on average, and was from 1.0 too narrow to 0.4 too wide.", "r²SCAN+U can choose the wrong magnetic order, or give one to a crystal that really has none."], "caution": "The crystal's structure or ground state is in some doubt; see the notes after the results.", "structure": {"cell": {"a": 5.112, "b": 5.543, "c": 7.463, "alpha": 103.67, "beta": 106.24, "gamma": 98.06}, "sites": [["Cu", "1a", 0, 0, 0], ["Cu", "1h", 0.5, 0.5, 0.5], ["H", "2i", -0.0292, 0.33, 0.3326], ["H", "2i", 0.0919, 0.5214, 0.2313], ["Se", "2i", 0.4314, 0.1265, 0.7692], ["O", "2i", 0.1284, 0.3817, 0.2872], ["O", "2i", 0.2205, 0.8075, 0.1538], ["O", "2i", 0.3041, 0.8359, 0.6252], ["O", "2i", 0.326, 0.1807, 0.9619], ["O", "2i", 0.33, 0.3338, 0.6539]], "relaxed_in": "r²SCAN+U (U = 3 eV on Cu)", "starting_structure": "a measured one from the Crystallography Open Database"}, "values": {"mean_charges_e": {"Cu": 1.34, "H": 0.65, "Se": 2.98, "O": -1.13}, "charges_of_unlike_sites_e": {"O1": -1.22, "O2": -1.1, "O3": -1.11, "O4": -1.09, "O5": -1.1}, "mean_basin_volumes_Å3": {"Cu": 9.5, "H": 1.7, "Se": 8.1, "O": 15.0}}, "ground_state": {"method": "r²SCAN+U", "program": "our DFT code", "energy_above_hull_meV_per_atom": 0, "magnetic_order": "ferromagnetic", "kind_of_order_is_decided_in_this_method": false}, "notes_on_the_results": {"notes": ["The remaining notes are on the crystal's structure and ground state.", "The magnetic order is undecided, since the lowest states are too close to rank with confidence.", "The gap depends on the order: in r²SCAN+U and on the same k-points, another state, with opposed spins and no net moment, has a gap that is 0.13 eV wider."]}, "run_times": {"this_property": ["Our DFT code, r²SCAN+U single point with Bader charges (18 atoms, 240 k-points, spin-polarised): 51 s on 16 vCPUs (AMD EPYC)."]}}